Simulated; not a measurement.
{"formula": "RbUOS2", "space_group": "P2_1/m", "property": "relaxed structure and formation energy", "method": {"name": "r²SCAN+rVV10", "program": "dft", "known_error": "On compounds of Pa to Cm in our tests, with or without rVV10, it missed over 50 measured formation enthalpies by 0.07 to 0.08 eV per atom and 147 volumes by 2.2% on average. Its competing phases and elements may have used any of our builds. Put on one zero, their energies agreed within 0.13 meV per atom in nine of ten, but about one magnetic run in fifty ended in another state."}, "notes": ["A learned potential took the relaxation's first steps, and DFT finished it. No distortion of lower symmetry was looked for, except any that an order of spins or orbitals brings, so the crystal may be unstable against one.", "The values with spin–orbit coupling rest on a further run, with no atom moved and the spins started along c. All the others leave it out. With Pa to Cm we haven't tested the coupling's effect on the formation energy against measurement, and it can differ much between functionals and between programs.", "The hull is built from a list of measured and predicted phases of these elements, in the same method. Most of those were relaxed by a learned potential and then loosely by DFT, which in a few left the potential's cell as it was.", "In our tests the cohesive energies of Th to Cm missed by up to 1 eV per atom.", "A label such as S1 counts that element's sites, in the structure's order.", "Our list of phases has no other structure of this formula, so none was compared.", "A partly filled 5f shell has several states in r²SCAN, and a calculation can end in one that is up to 0.1 eV per atom above the lowest, with another gap and another ranking of the magnetic orders.", "The moments on uranium are the spins alone, without the orbital moment, which opposes the spin and is usually as large or larger. The real moments on uranium, and their order, may be quite different, or they may vanish.", "Uranium has no stable isotope, so this crystal is radioactive.", "Its gap is called direct or indirect in the zone of the magnetic cell, which is twice as large as the crystal's primitive cell and folds its bands. r²SCAN puts the filled 5f levels of uranium too high and the empty ones too low, so the real gap may be much wider than r²SCAN's.", "With spin–orbit coupling a gap in r²SCAN+rVV10 is usually too narrow, so it needn't be nearer the real one than the gap without.", "r²SCAN+rVV10 can choose the wrong magnetic order, or give one to a crystal that really has none."], "structure": {"cell": {"a": 7.606, "b": 4.105, "c": 8.802, "beta": 104.98}, "sites": [["Rb", "2e", 0.1936, 0.25, 0.3166], ["U", "2e", 0.3133, 0.25, 0.8253], ["O", "2e", 0.063, 0.25, 0.7674], ["S", "2e", 0.6565, 0.25, 0.3598], ["S", "2e", 0.678, 0.25, 0.9591]], "relaxed_in": "r²SCAN+rVV10", "before_relaxation": {"source": "a calculated one from the Alexandria database", "space_group": "P2_1/m", "cell": {"a": 7.871, "b": 4.088, "c": 9.075, "beta": 106.38}, "sites": [["Rb", "2e", 0.1964, 0.25, 0.3149], ["U", "2e", 0.3163, 0.25, 0.8271], ["O", "2e", 0.0687, 0.25, 0.7682], ["S", "2e", 0.6557, 0.25, 0.3537], ["S", "2e", 0.6706, 0.25, 0.9619]]}}, "values": {"formation_energy_eV_per_atom": -2.129, "energy_above_hull_meV_per_atom": 56, "cohesive_energy_eV_per_atom": 5.3, "band_gap_eV": 1.02, "gap_is_direct": true, "least_direct_gap_eV": 1.02, "density_g_per_cm3": 5.05, "volume_Å3_per_atom": 26.54, "magnetic_order": "antiferromagnetic", "kind_of_order_is_decided_in_this_method": true, "net_moment_μB_per_formula_unit": 0.0, "formation_energy_with_spin_orbit_eV_per_atom": -2.147, "band_gap_with_spin_orbit_eV": 0.78, "dimensions_of_bonding": 3, "is_polar": false, "nearest_neighbours_Å": {"U–O": 1.84, "U–S": 2.67, "Rb–O": 2.8}, "neighbours": {"Rb": "2 O at 2.80 Å (94° apart) and 5 S (1 at 3.44, 2 at 3.46 and 2 at 3.50 Å) [1 more S at 4.20 Å]", "U": "1 O at 1.84 Å and 5 S (2 at 2.67, 1 at 2.72 and 2 at 2.78 Å) [UOS₅ octahedron, uneven bonds, angles 82 to 101°]", "O": "1 U at 1.84 Å and 2 Rb at 2.80 Å", "S1": "2 U at 2.67 Å (101° apart) and 3 Rb (1 at 3.44 and 2 at 3.46 Å)", "S2": "3 U (1 at 2.72 and 2 at 2.78 Å) and 2 Rb at 3.50 Å"}, "lowest_mixture_of_other_formulas": [{"formula": "Rb2UO2S2", "space_group": "C2/m", "share_of_atoms": 0.467, "formation_energy_eV_per_atom": -2.308, "structure_is_by_analogy": true}, {"formula": "RbUS3", "space_group": "Pm-3m", "share_of_atoms": 0.333, "formation_energy_eV_per_atom": -1.635, "structure_is_from": "Alexandria"}, {"formula": "UOS", "space_group": "P4/nmm", "share_of_atoms": 0.2, "formation_energy_eV_per_atom": -2.818, "structure_is_from": "the Materials Project"}], "energy_above_that_mixture_meV_per_atom": 56}, "notes_on_the_results": {"notes": ["Through its 1 O and 5 S, U shares edges with 4 U. That count leaves out Rb.", "The formation energy is relative to bcc Rb, α-U, O₂ molecules and orthorhombic S₈."]}, "run_times": {"relaxation_and_ground_state": ["The learned potential PET-OMat, first guess at the structure, which DFT may not use (10 atoms): 6 s on 4 vCPUs (AMD EPYC).", "r²SCAN+rVV10 single point, 2 runs (10 atoms): 14 s (72 k-points, light settings) and 25 s (36 k-points, spin-polarised) on 4 vCPUs.", "r²SCAN+rVV10 single point, 16 runs (spin-polarised): from 5 s (20 atoms, 36 k-points, light settings) to 23 s (10 atoms, 144 k-points) on 16 vCPUs, summing to 3.5 min.", "r²SCAN+rVV10 relaxation (10 atoms, 72 k-points, spin-polarised, 9 steps): 2.5 min on 16 vCPUs (Intel Xeon).", "r²SCAN+rVV10 single point with band energies, 3 runs (20 atoms, spin-polarised): from 15 s (12 k-points, bands at 13 k-points) to 63 s (72 k-points, bands at 29 k-points) on 16 vCPUs, summing to 1.9 min.", "r²SCAN+rVV10+SOC single point with band energies, 2 runs (20 atoms, 12 k-points): 18 s (bands at 13 k-points) and 47 s (with a search for the band edges over many further k-points) on 16 vCPUs.", "Together these used 2.4 vCPU-hours."]}}